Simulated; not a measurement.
{"formula": "RbPuO(AsO4)", "space_group": "C2/c", "property": "effective masses", "method": {"name": "r²SCAN without spin–orbit coupling or phonons, as the bare bands' conductivity masses, averaged over each edge's carriers at 300 K", "program": "The DFT code and BoltzTraP2 26.3.1"}, "notes": ["A carrier's mass is the harmonic mean over directions.", "The distance to the next band is the least at one k-point, among the states within 0.1 eV of the edge.", "A density-of-states mass is that of one band with both spins which would hold as many carriers.", "The moments are held in their order, which a real crystal may have lost at 300 K. Another order, even of nearly the same energy, can halve or double a heavy mass.", "Values are capped at 50 mₑ. A heavier mass is only rough, and the interpolation's noise can make it far too light.", "In reality an actinide's 5f bands are much changed by spin–orbit coupling and by correlation, which are left out, so the figures for any edge that is made of them are only a rough guide.", "Coordinates of k are in the reciprocal axes of the conventional cell.", "The remaining notes are on the crystal's structure and ground state.", "A partly filled 5f shell has several states in r²SCAN, and a calculation can end in one that is up to 0.1 eV per atom above the lowest, with another gap and another ranking of the magnetic orders.", "r²SCAN puts the filled 5f levels of plutonium too high and the empty ones too low, so the real gap may be much wider than r²SCAN's, as it was by 1.5 to 2 eV in our tests of three dioxides.", "With spin–orbit coupling a gap in r²SCAN is usually too narrow, so it needn't be nearer the real one than the gap without.", "r²SCAN can choose the wrong magnetic order, or give one to a crystal that really has none."], "caution": "Some of these results are doubtful; see the notes after them.", "values": {"electron_mass_mₑ": 4.3, "electron_masses_by_direction_mₑ": {"along c": 1.4, "along b": "over 50", "normal to the bc plane": "over 50"}, "electron_density_of_states_mass_mₑ": 9.0, "effective_density_of_conduction_states_at_300_K_per_cm3": 6.8e+20, "conduction_bottom_at": "near k = (0.27, 0, −0.01)", "distance_to_the_next_conduction_band_of_its_spin_eV": 0.14, "distance_to_the_conduction_bottom_of_the_other_spin_eV": 1.38, "hole_mass_mₑ": 6.2, "hole_masses_by_direction_mₑ": {"along c": 2.1, "along b": "over 50", "normal to the bc plane": "over 50"}, "hole_density_of_states_mass_mₑ": 9.9, "effective_density_of_valence_states_at_300_K_per_cm3": 7.9e+20, "valence_top_at": "Γ", "distance_to_the_next_valence_band_of_its_spin_eV": 0.2, "distance_to_the_valence_top_of_the_other_spin_eV": 1.66}, "structure": {"cell": {"a": 7.511, "b": 10.01, "c": 7.952, "beta": 115.59}, "sites": [["Rb", "4e", 0, 0.3354, 0.25], ["Pu", "4a", 0, 0, 0], ["As", "4e", 0, 0.6888, 0.25], ["O", "4e", 0, 0.0617, 0.25], ["O", "8f", 0.0839, 0.2134, 0.6246], ["O", "8f", 0.1823, 0.4125, 0.8953]], "relaxed_in": "r²SCAN", "starting_structure": "a calculated one from the Alexandria database"}, "ground_state": {"method": "r²SCAN", "program": "dft", "energy_above_hull_meV_per_atom": 27, "magnetic_order": "ferromagnetic", "kind_of_order_is_decided_in_this_method": false}, "notes_on_the_results": {"notes": ["Electrons, whose edge lies at a point near k = (0.27, 0, −0.01): 1.45 mₑ along c, 360 along b and 400 normal to the bc plane, with a harmonic mean of 4.32. Their density-of-states mass, that of one band with both spins which would hold as many carriers as all their valleys do, is 9.01 mₑ. At the edge's own wavevector, the next band of its spin lies 0.26 eV higher. Among the states within 0.1 eV of the edge, that vertical distance falls to about 0.14 eV. The other spin's edge lies about 1.38 eV higher.", "The valence band comes within 0.02 eV of its top at a point near k = (0.27, 0, −0.01) too.", "Holes, whose edge lies at Γ: 2.09 mₑ along c, 980 along b and 1800 normal to the bc plane, with a harmonic mean of 6.24. Their band comes within 0.02 eV of that edge at a point near k = (0.27, 0, −0.01), where the gap counts as direct. Their density-of-states mass, that of one band with both spins which would hold as many carriers as all their valleys do, is 9.94 mₑ. At the edge's own wavevector, the next band of its spin lies 0.25 eV lower. Among the states within 0.1 eV of the edge, that vertical distance falls to about 0.20 eV. The other spin's edge lies about 1.66 eV lower.", "HSE06 puts the conduction bottom near k = (0.35, 0, −0.01), so the electrons' masses may differ from these.", "HSE06 puts the valence top at zone-boundary point k = (0, 1, 0), so the holes' masses may differ from these.", "The gap of these bands, 0.93 eV, is well under HSE06's, 2.72, so their edges may be other states than the real ones, or have other shapes.", "The remaining notes are on the crystal's structure and ground state.", "The ground state's moments on plutonium are the spins alone, without the orbital moments that spin–orbit coupling brings. The real moments on plutonium, and their order, may be quite different, or they may vanish.", "The magnetic order is undecided, since the lowest states are too close to rank with confidence."], "on_the_method": {"known_error": "We have no test on magnets or on bands as narrow as its electrons' and holes', whose masses depend strongly on the functional, and whose real carriers often hop as small polarons."}}, "run_times": {"this_property": ["r²SCAN single point with band energies, 5 runs (16 atoms, 180 k-points, spin-polarised): from 72 s (bands at 63 k-points) to 2.3 min (bands at 320 k-points) on 16 vCPUs, summing to 8.4 min.", "BoltzTraP2, band interpolation and Boltzmann transport (16 atoms, 8 bands, 596 irreducible k-points): 11 s on 4 vCPUs (AMD EPYC).", "Together these used 2.3 vCPU-hours."]}}